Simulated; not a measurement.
{"formula": "Sb2Te3", "space_group": "R-3m", "property": "a dopant's or impurity's charge states, levels and formation energy", "of": {"defect": "Ge on Te's site", "site": ["Te", "6c", 0, 0, 0.2145]}, "series": ["Guests on Te's site in Sb2Te3 (R-3m)", "Ge on Te's site in different crystals"], "results": {"r²SCAN+rVV10": {"method": {"name": "r²SCAN+rVV10 supercell at one k-point, searched from several starting structures in PBEsol, corrected for its size, and set against HSE06's band edges, with the energies of the states that are stable or nearly so from a larger supercell of 95 atoms at four k-points", "program": "VASP 6.6.1 for the supercells and the alignment of the band edges, and our DFT code for the host's permittivities, gap in HSE06 and competing phases, with our own scripts for the search, the relaxations and the size correction", "known_error": "As it's run here, against 16 measured levels of s and p elements on a site (12 in Si or Ge), this method was 0.09 eV off on average, or 7% of the gap (34% at worst), where guessing mid-gap is 31% off. That passed our mark. It gave no value for 2 more. For impurities of all sorts it missed our pass mark in Ge, since it lacked over a fifth of the levels and it often mistook the change from one guest to another: 29 levels were 24% of the gap off on average, and mostly too high. The tests of the method as it's run here weren't blind: the calculation, and our rules for which values count, were refined after results on those cases had been seen, though nothing was fitted to them. Formation energies were checked only for 8 interstitial 3d metals in Si, and were 0.43 eV (16%) from measured ones on average, and mostly too low.", "formation_energies": "They are VASP's, all raised by 0.02 eV, which is our DFT code's difference from it on single points at a charge of −2, each with its own elements. That is because VASP's PAW files here are lighter."}, "values": {"host_band_gap_in_HSE06_eV": 0.43, "stable_charges": [0, -1, -2], "further_charges_may_be_stable": true, "transition_levels": [{"charges": "0/-1", "rests_on": "a hydrogen-like model with r²SCAN's band mass", "above_valence_band_eV": 0.0, "below_conduction_band_eV": 0.43, "kind": "shallow acceptor"}, {"charges": "-1/-2", "rests_on": "a hydrogen-like model with r²SCAN's band mass", "above_valence_band_eV": 0.0, "below_conduction_band_eV": 0.43, "kind": "shallow acceptor"}], "formation_energy_with_fermi_level_at_valence_band_top_eV": {"0": 1.12, "-1": 1.12, "-2": 1.12}, "formation_energy_with_fermi_level_in_mid_gap_eV": 0.69, "growth_for_these_energies": {"favours_the_defect": "most", "chemical_potentials_from_elements_at_0_K_eV": {"Ge": 0.0, "Te": -0.22}, "in_equilibrium_with": ["elemental Ge", "elemental Sb"]}}, "bader_charges": {"method": "Bader's partition of r²SCAN+rVV10's density in our DFT code, on VASP's structures and spins, in units of e. They are usually much smaller than formal charges.", "by_the_cell's_charge": {"−2": {"guest": -0.07, "atom_that_it_replaces": -0.34, "nearest_neighbours": [{"element": "Sb", "count": 3, "mean_charge": 0.32, "in_the_perfect_crystal": 0.59}]}}}, "second_code": {"method": "Our DFT code repeated the stable states in r²SCAN+rVV10 as single points on VASP's structures and spins, with its own PAW files and its own energies of the elements. It then searched each for a lower electronic state, with the spin free and the atoms held. The structures, the band edges, any change in a larger supercell and any hydrogen-like estimate are taken from the first calculation, so those aren't checked.", "formation_energy_from_the_elements_in_mid_gap": {"VASP_eV": 0.89, "dft_eV": 0.91, "difference_as_percent": 2.7}, "search_by_charge": {"−2": "It found no state more than 0.05 eV lower."}}}, "HSE06": {"method": {"name": "HSE06 supercell at one k-point, with the atoms relaxed from where r²SCAN+rVV10 left them after a search in PBEsol, and corrected for its size, with r²SCAN+rVV10's changes of energy in a larger supercell of 95 atoms at four k-points", "program": "Our DFT code, after the semilocal runs in VASP 6.6.1, with our own scripts for the search, the relaxations and the size correction", "known_error": "As it's run here, against 18 measured levels of s and p elements on a site (13 in Si or Ge), this method was 0.08 eV off on average, or 9% of the gap (36% at worst), and mostly too high, where guessing mid-gap is 32% off. That passed our mark. For impurities of all sorts it missed our pass mark in Ge, since it lacked over a fifth of the levels and it often mistook the change from one guest to another: 30 levels were 24% of the gap off on average, and mostly too high. The tests of the method as it's run here weren't blind: the calculation, and our rules for which values count, were refined after results on those cases had been seen, though nothing was fitted to them."}, "values": {"host_band_gap_eV": 0.47, "stable_charges": [0, -1, -2], "further_charges_may_be_stable": true, "transition_levels": [{"charges": "0/-1", "rests_on": "a hydrogen-like model with r²SCAN's band mass", "above_valence_band_eV": 0.0, "below_conduction_band_eV": 0.47, "kind": "shallow acceptor"}, {"charges": "-1/-2", "rests_on": "a hydrogen-like model with r²SCAN's band mass", "above_valence_band_eV": 0.0, "below_conduction_band_eV": 0.47, "kind": "shallow acceptor"}]}}, "DD-RSH-CAM": {"method": {"name": "DD-RSH-CAM supercell at one k-point, with the atoms relaxed from where r²SCAN+rVV10 left them after a search in PBEsol, and corrected for its size, with r²SCAN+rVV10's changes of energy in a larger supercell of 95 atoms at four k-points", "program": "Our DFT code, after the semilocal runs in VASP 6.6.1, with our own scripts for the search, the relaxations and the size correction", "known_error": "As it's run here, against 16 measured levels of s and p elements on a site (13 in Si or Ge), this method was 0.10 eV off on average, or 10% of the gap (42% at worst), and mostly too high, where guessing mid-gap is 31% off. That passed our mark. It gave no value for 2 more. For impurities of all sorts it missed our pass mark in Ge, since it lacked over a fifth of the levels and it often mistook the change from one guest to another: 30 levels were 23% of the gap off on average, and mostly too high. The tests of the method as it's run here weren't blind: the calculation, and our rules for which values count, were refined after results on those cases had been seen, though nothing was fitted to them."}, "values": {"host_band_gap_eV": 0.28, "stable_charges": [0, -1, -2], "further_charges_may_be_stable": true, "transition_levels": [{"charges": "0/-1", "rests_on": "a hydrogen-like model with r²SCAN's band mass", "above_valence_band_eV": 0.0, "below_conduction_band_eV": 0.28, "kind": "shallow acceptor"}, {"charges": "-1/-2", "rests_on": "a hydrogen-like model with r²SCAN's band mass", "above_valence_band_eV": 0.0, "below_conduction_band_eV": 0.28, "kind": "shallow acceptor"}]}}}, "agreement": "The functionals r²SCAN+rVV10, HSE06 and DD-RSH-CAM agree that this defect can turn negative (an acceptor level), and that it is stable at a charge of 0, −1 and −2. A level counts here however deep it is, and needn't dope the crystal. Further charges may be stable in each. Of the levels that can be compared, (0/−1) differs most: r²SCAN+rVV10, HSE06 and DD-RSH-CAM make it shallow by the same hydrogen-like model, and differ by under 1% of the gap. These results aren't independent: the hybrids start from r²SCAN+rVV10's structures and spins, or from each other's, and try no other charge, and r²SCAN+rVV10 takes HSE06's band edges.", "formation_energy_from_the_elements_in_mid_gap": {"about": "The guest comes from its element at 0 K, and any atom that it replaces returns to its own, so no compound limits their chemical potentials. The Fermi level is in the middle of HSE06's gap, and each method has its own lowest charge there. The elements have r²SCAN's structures and magnetic orders in each method, but for weak moments and moves worth under 0.05 eV, and any change that r²SCAN found in a larger supercell is added in each. Unless it's noted otherwise, the r²SCAN and rev-vdW-DF2 values are VASP's, shifted by our DFT code's difference from it on single points in r²SCAN. The HSE06 value comes from the same code and supercells as its levels, with no dispersion forces. The rev-vdW-DF2 value comes from single points in VASP on r²SCAN's structures and spins, at each charge within 0.5 eV of the lowest in r²SCAN. HSE06's and rev-vdW-DF2's formation energies haven't been checked against measurements.", "r²SCAN+rVV10": {"program": "VASP, shifted towards our DFT code", "charge": -2, "energy_eV": 0.91}, "HSE06": {"program": "our DFT code", "charge": -2, "energy_eV": 0.86, "by_charge_with_fermi_level_at_valence_band_top_eV": {"−2": 1.33}}, "rev-vdW-DF2": {"program": "VASP, shifted towards our DFT code", "charge": -2, "energy_eV": 0.62}, "agreement": {"on_the_sign": "they agree", "spread_eV": 0.29, "spread_as_percent_of_the_mean_size": 36}}, "explaining_quantities": {"about": "These are for the first supercell, and the charges that came out stable, except those whose energy is only an estimate. Each functional relaxes from the last one's structure, and stops once it's predicted to gain under 8 meV more (16 in r²SCAN, after its first step), so distances may be a few hundredths of an Å off its own minimum, or still the last one's. One k-point can split bonds that should be equal, by as much as 6% for a soft centre in a narrow gap, and so a splitting of that size doesn't show a real distortion. A guest's move off its site may be false too. Orbitals are Kohn–Sham ones at the supercell's one k-point, which misses the band edges, and count from that functional's own valence-band top with no correction for the cell's charge, so they aren't transition levels. The nearest atoms needn't all be bonded.", "host_band_edges_on_r²SCAN+rVV10's_structure_with_the_mean_potentials_aligned": {"r²SCAN+rVV10": {"valence_band_top_eV": 0.0, "conduction_band_bottom_eV": 0.26}, "HSE06": {"valence_band_top_eV": -0.16, "conduction_band_bottom_eV": 0.27}}, "host_static_permittivity_in_r²SCAN_principal_values": [32.1, 232.4, 232.4], "r²SCAN+rVV10": {"moments_and_shares": "within VASP's atomic spheres", "nearest_atoms_of_the_replaced_atom_Å": {"Sb": [2.98, 3.01, 3.02]}, "by_charge": {"-2": {"nearest_atoms_Å": {"Sb": [2.77, 2.8, 2.81]}, "guest_off_its_site_Å": 0.26, "largest_move_of_a_host_atom_Å": 0.41, "the_cell's_moment_μB": 0, "highest_filled_orbital": {"eV": -0.16, "percent_on_the_guest": 7}, "lowest_empty_orbital": {"eV": 0.39, "percent_on_the_guest": 2}}}}, "HSE06": {"moments_and_shares": "Hirshfeld's and Voronoi's, in our DFT code", "nearest_atoms_of_the_replaced_atom_Å": {"Sb": [2.97, 3.0, 3.0]}, "by_charge": {"-2": {"nearest_atoms_Å": {"Sb": [2.78, 2.8, 2.81]}, "guest_off_its_site_Å": 0.29, "largest_move_of_a_host_atom_Å": 0.4, "the_cell's_moment_μB": 0, "highest_filled_orbital": {"eV": -0.13, "percent_on_the_guest": 8}, "lowest_empty_orbital": {"eV": 0.66, "percent_on_the_guest": 1}}}}, "DD-RSH-CAM": {"moments_and_shares": "Hirshfeld's and Voronoi's, in our DFT code", "nearest_atoms_of_the_replaced_atom_Å": {"Sb": [2.97, 3.0, 3.01]}, "by_charge": {"-2": {"nearest_atoms_Å": {"Sb": [2.79, 2.82, 2.82]}, "guest_off_its_site_Å": 0.3, "largest_move_of_a_host_atom_Å": 0.4, "the_cell's_moment_μB": 0, "highest_filled_orbital": {"eV": -0.16, "percent_on_the_guest": 7}, "lowest_empty_orbital": {"eV": 0.49, "percent_on_the_guest": 2}}}}}, "structure": {"host": {"relaxed_in": "r²SCAN+rVV10", "relaxed_by": "our DFT code", "cell": {"a": 4.286, "c": 30.922}, "sites": [["Sb", "6c", 0, 0, 0.3973], ["Te", "3a", 0, 0, 0], ["Te", "6c", 0, 0, 0.2145]], "starting_structure": "a measured one from the Crystallography Open Database"}, "defect_in_r²SCAN+rVV10": {"supercell_vectors_Å": [[10.716, -3.712, 0.0], [-4.286, 2.475, -10.307], [0.0, 14.849, 0.0]], "the_16_nearest_atoms_from_the_guest_by_charge_Å": {"-2": [["Sb", 1.94, -1.06, 1.67], ["Sb", -0.01, 2.28, 1.64], ["Sb", -1.97, -1.08, 1.68], ["Te", 0.0, -2.34, -2.62], ["Te", 2.11, 1.29, -2.68], ["Te", -2.16, 1.3, -2.66], ["Te", -2.1, -3.68, 0.24], ["Te", -4.27, 0.04, 0.22], ["Te", 2.16, -3.69, 0.24], ["Te", -2.15, 3.71, 0.21], ["Te", 4.29, 0.05, 0.24], ["Te", 2.18, 3.72, 0.23], ["Te", 0.02, -2.42, 3.95], ["Te", 2.13, 1.27, 3.92], ["Te", -2.14, 1.28, 3.94], ["Sb", -2.16, -1.19, -4.38]]}}}, "notes": {"on all the methods": ["Charges from 0 to −2 were calculated, in a supercell of 50 atoms whose images lie 11.3 Å apart. There, at one mean-value k-point, away from Γ, VASP relaxed 33 defect structures with PBEsol, and then, with r²SCAN+rVV10, the best at each charge that the defect held. A relaxation stops, often at its first step in the second functional, once it is predicted to gain under 4 meV more in the first or 8 meV in the second (16 after its first step), and that gain is counted. One that runs out of steps may have up to 50 meV left. The size correction (after Kumagai and Oba) uses a static permittivity of 32 to over 200 by axis. Across a direct gap of only 0.29 eV that permittivity may be too large, and so the correction too small. It may also be unconverged. Of the structures in PBEsol, 12 began from random distortions on the reported site, at charges of 0, −1 and −2. Where PBEsol left other forms near the best there, the lowest few were relaxed in r²SCAN+rVV10 too. That stage found no clearly lower state that is counted. Each of two sites of Te had its own search through the charges. The numbers here are for the site Te2, on which the defect costs least in r²SCAN+rVV10, to within 0.05 eV, at a charge of −2.", "No run was made at a positive charge, since the search stops where PBEsol shows no level of the defect's own for more holes, so such a state isn't ruled out.", "The levels on the other site are only for information, and are from r²SCAN+rVV10's energies in the first supercell, counted from HSE06's valence-band top. On Te1 it costs 0.06 eV more in mid-gap, and has (0/−1) shallow, under 0.01 eV from the valence-band top by a hydrogen-like model; (−1/−2) shallow, under 0.01 eV from the valence-band top by a hydrogen-like model.", "Only the nearest neighbours are listed, so longer bonds may be left out.", "An element's sites are numbered in the order in which the structure lists them.", "Every value leaves out spin–orbit coupling, which in r²SCAN+rVV10 narrows the host's gap by 0.16 eV (59%).", "The host was relaxed with its symmetry kept. On a coarser k-mesh that both codes took, VASP's gap with the supercell's PAW files differs from our DFT code's in HSE06 by −0.080 eV (−18.4%), and in DD-RSH-CAM by −0.078 eV (−27.9%). The conduction-band bottom is set by our DFT code's gap, so depths below it from VASP's cells would change by as much against VASP's own.", "DD-RSH-CAM's share of exact exchange comes from the electronic permittivity in r²SCAN, and wasn't made self-consistent. Fitted to the screening in the random-phase approximation on r²SCAN's bands, its inverse range is 1.18 Å⁻¹.", "Spin–orbit coupling closes the host's gap in r²SCAN, or nearly does, and may invert its bands, so that gap's change may understate how far the edges move.", "The search can still miss a lower structure. In 91 settled defects of a random sample, twelve further random starting structures at each charge that they held lowered the least energy at some Fermi level by over 0.1 eV in 11, in r²SCAN's first supercell. The median of those falls was 0.4 eV (17% of the gap), and the largest 1.9 eV. Counting unstable charges too, 27 of 424 states fell by over 0.1 eV. This record's values include no such further random structures.", "To scale any error here, 0.1 eV is 23% of this crystal's gap in HSE06. The tests and other runs of ours that the methods' notes cite mostly used earlier builds of the programs."], "on r²SCAN+rVV10": ["Aligned by the mean electrostatic potential, HSE06's valence-band top lies 0.16 eV below r²SCAN+rVV10's, and its conduction-band bottom 0.02 eV above r²SCAN+rVV10's, whose gap is 0.26 eV with the supercell's settings. Unless it is said below, a deep level stays put while those edges move, so its depth changes by that edge's shift.", "With r²SCAN+rVV10, VASP also relaxed the states that are stable or nearly so in a larger supercell, of 95 atoms whose images lie 14.9 Å apart, and corrected them likewise. That changed their energies by +0.35 eV at 0, +0.18 eV at −1 and +0.10 eV at −2. In that cell they and the perfect crystal were last relaxed with four k-points in place of one, which by itself changed their energies by up to 0.04 eV, except that a state with a trapped or a widely spread carrier kept one, and takes that change from a state without it. The results include those changes, while the structures are the first cell's. Any other charge takes the change of the nearest one that was repeated. Counting from the valence-band top, the first cell alone gave (0/−1) shallow, under 0.01 eV from the valence-band top by a hydrogen-like model; (−1/−2) shallow, under 0.01 eV from the valence-band top by a hydrogen-like model. A still larger cell might move the formation energy by up to as much again, either way.", "The level (0/−1) is shallow: no deeper state of its hole was found by a search that began in PBEsol, and a hydrogen-like model with a calculated band mass of 0.13 free-electron masses binds it by under 0.01 eV. The level (−1/−2) is shallow: no deeper state of its hole was found by a search that began in PBEsol, and a hydrogen-like model with a calculated band mass of 0.13 free-electron masses binds it by under 0.01 eV.", "At a charge of −2, it has 3 Sb at 2.77 to 2.81 Å, where Te had 3 Sb at 3.00 Å, and lies 0.3 Å off the site.", "The chemical potentials rest on energies at 0 K in r²SCAN+rVV10, by our DFT code, of the elements, the host and any competing phases, each relaxed within its symmetry and searched for lower magnetic states in small cells. Those phases were picked from lists of known and predicted crystals by earlier calculations and learned potentials' estimates, so one may have been missed. Unmeasured cells that seem to be only the host with a little of the guest weren't counted."], "on HSE06": ["Our DFT code then relaxed the perfect cell and three of the defect's structures in HSE06, on the same lattice but without dispersion forces. The perfect cell's atoms moved by up to 0.03 Å, which gained 0.04 eV, and the defect's structures were given the same moves beforehand. The valence-band top and the gap of 0.47 eV are HSE06's by our DFT code for the crystal's own cell, whose atoms were relaxed likewise, but on a k-mesh and with its symmetry kept. That widened the gap by 0.04 eV.", "At each structure's end our DFT code searched for a lower electronic state, with the net spin free. The atoms were held in that search, so it can miss a state that is lower only once they have moved. For the states that count it found none more than 0.03 eV lower.", "With r²SCAN+rVV10, VASP also relaxed the states that are stable or nearly so in a larger supercell, of 95 atoms whose images lie 14.9 Å apart, and corrected them likewise. That changed their energies by +0.35 eV at 0, +0.18 eV at −1 and +0.10 eV at −2. In that cell they and the perfect crystal were last relaxed with four k-points in place of one, which by itself changed their energies by up to 0.04 eV, except that a state with a trapped or a widely spread carrier kept one, and takes that change from a state without it. HSE06 wasn't run in that cell, and its energies at those charges are given the same changes. Any other charge takes the change of the nearest one that was repeated.", "As the Fermi level rises through the gap, the defect's charge goes from 0 to −1, then −2. (0/−1) is shallow: no deeper state of its hole was found, and a hydrogen-like model with a calculated band mass of 0.13 free-electron masses binds it by under 0.01 eV. (−1/−2) is shallow: no deeper state of its hole was found, and a hydrogen-like model with a calculated band mass of 0.13 free-electron masses binds it by under 0.01 eV. No positive state was found to be stable in the gap.", "Counting from the valence-band top, the study from r²SCAN+rVV10's energies, in HSE06's gap of 0.43 eV on r²SCAN's structure, has (0/−1) shallow, under 0.01 eV from the valence-band top by a hydrogen-like model; (−1/−2) shallow, under 0.01 eV from the valence-band top by a hydrogen-like model.", "At a charge of −2, it has 3 Sb at 2.78 to 2.81 Å, where Te had 3 Sb at 2.99 Å, and lies 0.3 Å off the site.", "The defect's own relaxation in HSE06 gained 0.05 eV at 0, 0.03 eV at −1 and 0.02 eV at −2.", "A shallow level's depth isn't the hybrid's own, since the model takes the mass and permittivity that the study in r²SCAN used."], "on DD-RSH-CAM": ["Our DFT code then relaxed the perfect cell and three of the defect's structures in DD-RSH-CAM, on the same lattice but without dispersion forces. The perfect cell's atoms moved by up to 0.01 Å, which gained 0.00 eV, and the defect's structures were given the same moves beforehand. The valence-band top and the gap of 0.28 eV are DD-RSH-CAM's by our DFT code for the crystal's own cell, whose atoms were relaxed likewise, but on a k-mesh and with its symmetry kept. That hardly changed the gap. DD-RSH-CAM's share of exact exchange falls from 100% at short range to 3% at long range, which is the inverse of the crystal's electronic permittivity, and is half way between at 0.4 Å.", "At each structure's end our DFT code searched for a lower electronic state, with the net spin free. The atoms were held in that search, so it can miss a state that is lower only once they have moved. For the states that count it found none more than 0.03 eV lower.", "With r²SCAN+rVV10, VASP also relaxed the states that are stable or nearly so in a larger supercell, of 95 atoms whose images lie 14.9 Å apart, and corrected them likewise. That changed their energies by +0.35 eV at 0, +0.18 eV at −1 and +0.10 eV at −2. In that cell they and the perfect crystal were last relaxed with four k-points in place of one, which by itself changed their energies by up to 0.04 eV, except that a state with a trapped or a widely spread carrier kept one, and takes that change from a state without it. DD-RSH-CAM wasn't run in that cell, and its energies at those charges are given the same changes. Any other charge takes the change of the nearest one that was repeated.", "As the Fermi level rises through the gap, the defect's charge goes from 0 to −1, then −2. (0/−1) is shallow: no deeper state of its hole was found, and a hydrogen-like model with a calculated band mass of 0.13 free-electron masses binds it by under 0.01 eV. (−1/−2) is shallow: no deeper state of its hole was found, and a hydrogen-like model with a calculated band mass of 0.13 free-electron masses binds it by under 0.01 eV. No positive state was found to be stable in the gap.", "Counting from the valence-band top, the study from r²SCAN+rVV10's energies, in HSE06's gap of 0.4 eV, has (0/−1) shallow, under 0.01 eV from the valence-band top by a hydrogen-like model; (−1/−2) shallow, under 0.01 eV from the valence-band top by a hydrogen-like model.", "At a charge of −2, it has 3 Sb at 2.79 to 2.82 Å, where Te had 3 Sb at 2.99 Å, and lies 0.3 Å off the site.", "The defect's own relaxation in DD-RSH-CAM gained 0.01 eV at 0, 0.01 eV at −1 and 0.01 eV at −2.", "A shallow level's depth isn't the hybrid's own, since the model takes the mass and permittivity that the study in r²SCAN used."]}, "run_times": ["HSE06 single point, with a search for lower states, in our DFT code (50 atoms): 193 s on 8 vCPUs (AMD EPYC).", "HSE06 relaxation, with a search for lower states, in our DFT code, 4 runs (50 atoms): 161 to 1,557 s each on 8 vCPUs (AMD EPYC, Intel Xeon).", "HSE06 band edges of the host in our DFT code (5 atoms): 8 s on 16 vCPUs (AMD EPYC).", "HSE06 relaxation of the host's own cell in our DFT code (5 atoms): 22 s on 8 vCPUs (Intel Xeon).", "HSE06 band edges of the host in our DFT code (5 atoms): 18 s on 8 vCPUs (Intel Xeon).", "DD-RSH-CAM single point, with a search for lower states, in our DFT code (50 atoms): 222 s on 8 vCPUs (AMD EPYC).", "DD-RSH-CAM relaxation, with a search for lower states, in our DFT code, 4 runs (50 atoms): 157 to 573 s each on 8 vCPUs (AMD EPYC, Intel Xeon).", "DD-RSH-CAM band edges of the host in our DFT code (5 atoms): 7 s on 16 vCPUs (AMD EPYC).", "DD-RSH-CAM relaxation of the host's own cell in our DFT code (5 atoms): 43 s on 8 vCPUs (Intel Xeon).", "DD-RSH-CAM band edges of the host in our DFT code (5 atoms): 16 s on 8 vCPUs (AMD EPYC).", "HSE06 single point of a reference in our DFT code, 2 runs (2 to 3 atoms): 16 to 22 s each on 8 vCPUs (AMD EPYC).", "r²SCAN+rVV10 single point, with a search for lower states, in our DFT code, 2 runs (50 atoms): 55 to 89 s each on 8 vCPUs (AMD EPYC, Intel Xeon).", "r²SCAN+rVV10 single point of a reference in our DFT code, 2 runs (2 to 3 atoms): 5 to 9 s each on 8 vCPUs (Intel Xeon)."]}